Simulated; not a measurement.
{"formula": "RbAg5S3", "space_group": "P-62c", "property": "electric field gradients and quadrupole couplings", "method": {"name": "r²SCAN", "program": "dft", "known_error": "In our tests on 74 crystals, 83 quadrupole couplings of various elements lay typically 10% from the measured ones, and within 25% four times in five, though small ones can be far off."}, "notes": ["The gradients are for atoms at rest. Vzz is the tensor's principal value of largest size. A coupling is the size of eQVzz/h, for the isotope's tabulated quadrupole moment Q (Stone, IAEA, INDC(NDS)-0833, 2021). A site's number counts its element's sites in the structure's order.", "The remaining notes are on the crystal's structure and ground state.", "r²SCAN puts Cu's and Ag's filled d levels too high, so such a compound's gap is typically 0.6 to 1.1 eV too narrow, and can close."], "caution": "Some of these results are doubtful; see the notes after them.", "structure": {"cell": {"a": 13.515, "c": 8.055}, "sites": [["Rb", "2a", 0, 0, 0], ["Rb", "4f", "1/3", "2/3", 0.0008], ["Ag", "6g", 0.4695, 0, 0], ["Ag", "6h", 0.3033, 0.0049, 0.25], ["Ag", "6h", 0.3616, 0.3623, 0.25], ["Ag", "12i", 0.1512, 0.8181, 0.0003], ["S", "6h", 0.0898, 0.8665, 0.25], ["S", "6h", 0.11, 0.5322, 0.25], ["S", "6h", 0.442, 0.2211, 0.25]], "relaxed_in": "r²SCAN", "starting_structure": "a measured one from the Crystallography Open Database"}, "values": {"sites": {"Rb1": {"Vzz_1e21_V_per_m2": -0.55, "asymmetry": 0.0, "Vzz_axis": "along c", "isotope": "87Rb", "quadrupole_coupling_size_MHz": 1.78, "highest_NQR_line_MHz": 0.889}, "Rb2": {"Vzz_1e21_V_per_m2": -0.65, "asymmetry": 0.0, "Vzz_axis": "along c", "isotope": "87Rb", "quadrupole_coupling_size_MHz": 2.09, "highest_NQR_line_MHz": 1.05}, "Ag1": {"Vzz_1e21_V_per_m2": -19.0, "asymmetry": 0.19}, "Ag2": {"Vzz_1e21_V_per_m2": 14.0, "asymmetry": 0.48}, "Ag3": {"Vzz_1e21_V_per_m2": 14.0, "asymmetry": 0.43}, "Ag4": {"Vzz_1e21_V_per_m2": -18.7, "asymmetry": 0.19}, "S1": {"Vzz_1e21_V_per_m2": 3.01, "asymmetry": 0.74, "isotope": "33S", "quadrupole_coupling_size_MHz": 5.05, "highest_NQR_line_MHz": 2.75}, "S2": {"Vzz_1e21_V_per_m2": 3.2, "asymmetry": 0.93, "isotope": "33S", "quadrupole_coupling_size_MHz": 5.37, "highest_NQR_line_MHz": 3.05}, "S3": {"Vzz_1e21_V_per_m2": 2.95, "asymmetry": 0.87, "isotope": "33S", "quadrupole_coupling_size_MHz": 4.95, "highest_NQR_line_MHz": 2.77}}}, "ground_state": {"method": "r²SCAN", "program": "dft", "energy_above_hull_meV_per_atom": 0, "magnetic_order": "none"}, "notes_on_the_results": {"notes": ["Where the asymmetry is near 1, Vzz's sign and axis say little.", "The remaining notes are on the crystal's structure and ground state.", "Learned potentials relaxed some other structures of this formula and put them higher, and DFT didn't calculate them, so one may still be lower."]}, "run_times": {"this_property": ["r²SCAN single point with electric field gradients (54 atoms, 45 k-points): 98 s on 16 vCPUs (Intel Xeon)."]}}